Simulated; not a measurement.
{"formula": "La3BeScS7", "space_group": "P6_3", "property": "lattice thermal conductivity", "of": {"temperature_K": 300}, "method": {"name": "the phonons' Boltzmann equation with three-phonon, four-phonon and isotope scattering, and wave-like tunnelling between branches, on forces from r²SCAN", "program": "The DFT code, phono3py 4.13 and FourPhonon 1.3, with our own scripts for the force constants", "known_error": "In our test of r²SCAN near 300 K on 44 crystals that are bonded in three dimensions, it lay typically 13% above single crystals' measured values and 50% above polycrystals', and one in ten was off by a factor of 2."}, "notes": ["The crystal is taken as perfectly ordered, and any mixing of its elements on one kind of site, as in a solid solution, would usually lower the conductivity, and greatly if their masses differ widely.", "The conductivity is a mean over directions, for the perfect lattice as it is at 0 K, whether or not that survives to this temperature.", "The force constants were fitted to the forces in 58 randomly displaced supercells, with Born charges found by perturbation theory with r²SCAN.", "The strongest bonds set the cubic forces' share, which says little of a loosely held atom.", "The carriers' medians are weighted by the heat that each mode carries, and that of the free path needn't be the product of the other two. These medians follow whichever modes still carry the heat, so more scattering can raise them.", "Branches are counted from the lowest at each wavevector.", "The phonons' mesh has 225 wavevectors, and a listed mode's share of the heat is that of all its equivalent wavevectors together. The modes nearest Γ also stand for the longer waves that the mesh misses, so their shares, and those of the lowest frequencies, depend on the mesh.", "Tunnelling between branches is in the conductivity, and is left out of the shares of the heat and of the medians.", "An element's sites are numbered in the order in which the structure lists them.", "Wavevectors q are in the reciprocal axes of the conventional cell.", "The remaining notes are on the crystal's structure and ground state.", "The gap in r²SCAN is typically 20 to 30% too narrow, by our tests."], "structure": {"cell": {"a": 10.244, "c": 6.107}, "sites": [["La", "6c", 0.1398, 0.3942, 0], ["Be", "2b", "1/3", "2/3", 0.4121], ["Sc", "2a", 0, 0, 0.2916], ["S", "2b", "1/3", "2/3", 0.7605], ["S", "6c", 0.082, 0.2292, 0.5438], ["S", "6c", 0.1141, 0.5938, 0.2819]], "relaxed_in": "r²SCAN", "starting_structure": "a calculated one from the Materials Project"}, "values": {"conductivity_W_per_m_K": 2.2, "conductivity_by_axis_W_per_m_K": {"a": 1.8, "b": 1.8, "c": 3.1}, "isotopically_pure_conductivity_W_per_m_K": 2.2, "conductivity_in_100_nm_grains_W_per_m_K": 1.6, "conductivity_by_axis_within_one_100_nm_grain_W_per_m_K": {"a": 1.2, "b": 1.2, "c": 2.3}, "frequency_below_which_heat_is_carried_in_100_nm_grains_cm-1": {"50%": 46, "90%": 248}, "percent_of_heat_by_the_lowest_three_branches_in_100_nm_grains": 55, "lattice_thermal_diffusivity_mm2_per_s": 1.4, "isochoric_heat_capacity_MJ_per_m3_K": 1.61, "heat_carriers": {"median_free_path_nm": 38, "median_speed_km_per_s": 2.4, "median_lifetime_ps": 15, "percent_of_heat_capacity_that_carries_half_the_heat": 0.48}, "frequency_below_which_heat_is_carried_cm-1": {"50%": 39, "90%": 177}, "percent_of_heat_by_frequency_cm-1": {"0 to 50": 67, "50 to 100": 13, "100 to 150": 9, "150 to 200": 2, "200 to 250": 2, "250 to 300": 3, "over 300": 4}, "percent_of_heat_by_branch": {"1": 22, "2": 23, "3": 24, "4": 2, "5": 1, "6": 1, "7 to 72": 27}, "modes_that_carry_the_most_heat": [{"branch": 3, "at": "q = (1/5, 0, 0)", "equivalent_wavevectors": 6, "frequency_cm-1": 36, "speed_km_per_s": 4.3, "lifetime_ps": 22, "percent_of_heat": 7.9}, {"branch": 3, "at": "q = (1/5, 0, 1/9)", "equivalent_wavevectors": 12, "frequency_cm-1": 46, "speed_km_per_s": 4.1, "lifetime_ps": 15, "percent_of_heat": 7.9}, {"branch": 1, "at": "q = (1/5, 0, 1/9)", "equivalent_wavevectors": 12, "frequency_cm-1": 25, "speed_km_per_s": 2.4, "lifetime_ps": 38, "percent_of_heat": 7.1}, {"branch": 2, "at": "q = (1/5, 0, 0)", "equivalent_wavevectors": 6, "frequency_cm-1": 22, "speed_km_per_s": 2.7, "lifetime_ps": 46, "percent_of_heat": 6.6}, {"branch": 3, "at": "q = (0, 0, 1/9)", "equivalent_wavevectors": 2, "frequency_cm-1": 28, "speed_km_per_s": 4.5, "lifetime_ps": 52, "percent_of_heat": 5.7}, {"branch": 2, "at": "q = (1/5, 0, 1/9)", "equivalent_wavevectors": 12, "frequency_cm-1": 27, "speed_km_per_s": 2.6, "lifetime_ps": 26, "percent_of_heat": 5.6}, {"branch": 1, "at": "q = (1/5, 0, 0)", "equivalent_wavevectors": 6, "frequency_cm-1": 21, "speed_km_per_s": 2.6, "lifetime_ps": 29, "percent_of_heat": 4.0}, {"branch": 2, "at": "q = (1/5, 0, 2/9)", "equivalent_wavevectors": 12, "frequency_cm-1": 38, "speed_km_per_s": 2.3, "lifetime_ps": 15, "percent_of_heat": 2.0}], "heat_capacity_weighted_anharmonic_linewidth_percent_of_frequency": 1.9, "cubic_forces_at_classical_thermal_displacements_percent_of_harmonic": 17, "four_phonon_percent_of_heat_carrying_phonons_scattering": 4, "tunnelling_percent_of_conductivity": 13}, "ground_state": {"method": "r²SCAN", "program": "dft", "energy_above_hull_meV_per_atom": 59, "magnetic_order": "none"}, "notes_on_the_results": {"notes": ["The conductivity would be 4% higher without four-phonon scattering, and unchanged in the relaxation-time approximation.", "Our own correction for the longest sound waves, which phono3py's mesh samples poorly, gives 16% of the conductivity.", "The grains' walls are taken to scatter every phonon. The conductivity in grains includes 0.28 W/(m K) of tunnelling, which was calculated again with the walls' scattering added to the modes' widths. The values by axis within one grain include tunnelling.", "Tunnelling isn't calculated again for the mean values without four-phonon scattering and with one isotope of each element, but is held at 0.28 W/(m K).", "By the fitted force constants, the lowest optical mode at Γ is 55 cm⁻¹, with 65% of its kinetic energy on La and 27% on S (23% on S2); and the lowest mode of the waves that double the cell, at M, is 43 cm⁻¹, moving the atoms mostly perpendicular to c, with 67% of its kinetic energy on La and 28% on S (16% on S2). A mode can be low because its atoms are heavy, so these shares needn't show which atom is held most loosely.", "A separate calculation of its harmonic spectrum, by frozen waves, found no imaginary mode at its own wavevectors."]}, "run_times": {"this_property": ["Drawing of randomly displaced supercells: 2 s on 4 vCPUs (AMD EPYC).", "r²SCAN single point, 62 runs: from 12 s (72 atoms, 4 k-points) to 74 s (120 atoms, 9 k-points) on 16 vCPUs (AMD EPYC), summing to 27 min.", "r²SCAN DFPT permittivity and Born charges with their ground state (24 atoms, 45 k-points, further k-points of its own for the field's response): 5.1 min on 4 vCPUs (Intel Xeon).", "phono3py and FourPhonon, phonon Boltzmann transport with three-phonon scattering and randomly sampled four-phonon processes, after a fit of force constants to given forces (24 atoms, 225 three-phonon q-points): 2.8 min on 16 vCPUs (AMD EPYC).", "Together these used 8.4 vCPU-hours."]}}